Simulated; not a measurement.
{"formula": "CsFePaO5", "space_group": "C2/c", "property": "refractive index and optical absorption", "method": {"name": "r²SCAN+U by independent particles, moved to HSE06's gap, without excitons, local fields, phonons or spin–orbit coupling", "program": "dft", "known_error": "We have no test on magnets, and in our tests on 54 other crystals with direct gaps over 1.2 eV, it missed the refractive index measured below the gap by 3% on average."}, "notes": ["Spin–orbit coupling, which is left out, narrows the band gap by an estimated 0.16 eV, and may move the onsets by as much.", "HSE06 can hold up moments and open a false gap in a compound that is really a metal, as many with one d electron or a mixed valence are.", "The onsets share the error of HSE06's gap. In our tests on 44 magnetic insulators of 3d metals, HSE06 missed the measured gap, mostly an edge of absorption, by 0.7 eV on average, and was usually too wide.", "The remaining notes are on the crystal's structure and ground state.", "Few compounds of Pa have been made, so a missing competing phase is likelier than usual.", "In our tests on oxides, the gap in r²SCAN with a U missed measured ones by 0.5 eV on average, and was about as often too wide as too narrow.", "With spin–orbit coupling a gap in r²SCAN+U is usually too narrow, so it needn't be nearer the real one than the gap without.", "r²SCAN+U can choose the wrong magnetic order, or give one to a crystal that really has none."], "caution": "Some of these results are doubtful; see the notes after them.", "structure": {"cell": {"a": 8.12, "b": 10.397, "c": 8.021, "beta": 122.77}, "sites": [["Cs", "4e", 0, 0.3374, 0.25], ["Fe", "4e", 0, 0.6968, 0.25], ["Pa", "4a", 0, 0, 0], ["O", "4e", 0, 0.0655, 0.25], ["O", "8f", 0.0828, 0.1908, 0.6368], ["O", "8f", 0.2013, 0.4156, 0.8582]], "relaxed_in": "r²SCAN+U (U = 2.5 eV on Fe)", "starting_structure": "a calculated one from the Alexandria database"}, "values": {"refractive_index_at_long_wavelengths": 2.24, "electronic_permittivity": 5.0, "refractive_index_at_589_nm": 2.69, "refractive_index_at_589_nm_by_polarisation": {"at 3° from c": 2.04, "nearly perpendicular to the bc plane": 2.77, "along b": 3.2}, "birefringence_at_long_wavelengths": 0.375, "birefringence_at_589_nm": 1.163, "abbe_number": null, "onset_of_direct_absorption_at_1_per_μm_eV": 1.71, "onset_above_band_gap_eV": 0.03, "onset_of_direct_absorption_at_10_per_μm_eV": 1.99, "direct_absorption_at_589_nm_per_μm": 18, "efficiency_of_an_ideal_solar_cell_0.5_μm_thick_by_direct_absorption_percent": 27.9}, "ground_state": {"method": "r²SCAN+U", "program": "dft", "energy_above_hull_meV_per_atom": 162, "magnetic_order": "antiferromagnetic"}, "notes_on_the_results": {"notes": ["Every transition is moved up by 1.14 eV, which makes the least direct gap 1.69 eV, as in HSE06. That is also its band gap, to within 0.02 eV.", "The transition across r²SCAN+U's least direct gap is weak: its Kane energy 2|p|²/m is 0.15 eV, as a mean over polarisations. No transition at that point up to 3.0 eV higher has a mean Kane energy of 1 eV.", "Some polarisation reaches 1 per μm at 1.69 eV, and at 2.03 eV all of them do, a spread of 0.34 eV. The first polarisation lies at 12° from a and the last nearly perpendicular to the ab plane, 85° apart.", "Up to 9 eV, the mean ε₂, smoothed by 0.1 eV, has peaks of 3.9 at 2.2 eV, 3.4 at 5.0 eV and 3.1 at 8.5 eV.", "Light of 589 nm lies above the direct gap, so the index there is the real part of a complex one, which we haven't tested and which can change fast with the wavelength. The mean index doesn't rise from 656 nm to 486, where it is 2.76 and 1.96, so it has no Abbe number.", "Sunlight (AM1.5G) offers 23.1 mA/cm² above the band gap of 1.68 eV, of which a film 500 nm thick on a mirror, with no reflection at its front, absorbs 22.0. With only the radiative loss of a perfect absorber with that gap, a film's efficiency would be 27.9%. That is as uncertain as the absorption near the edge.", "The shift exceeds the gap that it corrects, so the strength of the absorption near the edge is uncertain. Where that absorption is strong, the index is uncertain too, even at long wavelengths. In a magnet one shift for all transitions is crude, and those within an ion's own shell, which colour many such crystals, are missing. If p, d or f levels of Pa form a band edge, spin–orbit coupling mixes them, which can brighten a weak or forbidden transition, though not one that parity forbids, and can shrink the spread between polarisations. r²SCAN+U misplaces the f levels of Pa, so the transitions from or to them are unreliable.", "The remaining notes are on the crystal's structure and ground state.", "The ground state's band edges weren't searched for again with spin–orbit coupling, so its gap with that may be too wide."]}, "run_times": {"this_property": ["HSE06 single point with band energies (32 atoms, 20 k-points, bands at 7 k-points, spin-polarised): 9.1 min on 32 vCPUs (AMD EPYC).", "r²SCAN+U single point with independent-particle optics, 2 runs (32 atoms, 72 k-points, spin-polarised): 93 s (1 k-point for the optics, 112 empty bands) and 62 min (181 empty bands, k·p interpolation between the k-points) on 16 vCPUs (Intel Xeon).", "Together these used 22 vCPU-hours."]}}